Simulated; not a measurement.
{"formula": "YSc2Ag", "space_group": "Immm", "property": "magnetic ground state among collinear orders", "method": {"name": "r²SCAN", "program": "dft", "known_error": "On metals with no moment on V to Ni or in an f shell in our tests, it told rightly whether a magnet has a net moment or is an antiferromagnet in 4 of 7, gave moments to 7 of 18 that have no magnetic order, and made weak magnets' moments several times too large. Its competing phases and elements may have used any of our builds. Put on one zero, their energies agreed within 0.13 meV per atom in nine of ten, but about one magnetic run in fifty ended in another state."}, "values": {"magnetic_order": "none", "kind_of_order_is_decided_in_this_method": true, "net_moment_μB_per_formula_unit": 0.0}, "structure": {"cell": {"a": 3.519, "b": 5.131, "c": 10.876}, "sites": [["Y", "2a", 0, 0, 0], ["Sc", "4j", 0.5, 0, 0.2851], ["Ag", "2c", 0.5, 0.5, 0]], "relaxed_in": "r²SCAN", "starting_structure": "a calculated one from the Alexandria database"}, "ground_state": {"method": "r²SCAN", "program": "dft", "energy_above_hull_meV_per_atom": 62}, "notes_on_the_results": {"notes": ["No lower state came from starting with parallel or opposed spins."]}}